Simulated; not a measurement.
{"formula": "C12H8Br2O2S", "space_group": "C2/c", "property": "refractive index and optical absorption", "method": {"name": "r²SCAN+rVV10 by independent particles, moved to HSE06's gap, without excitons, local fields, phonons or spin–orbit coupling", "program": "dft", "known_error": "In our tests on three crystals of molecules or rare-gas atoms the refractive index was 6 to 9% too high, partly because their relaxed cells are denser than the measured ones."}, "notes": ["Local fields, which are strong in a molecule or a molecular ion, would lower the index most along its bonds, and can halve the birefringence, though they hardly changed a carbonate's.", "The onsets rest on HSE06's gap, which is too narrow in such crystals, and leave out excitons, which lower a real edge and so take back much of that error, or reverse it. In our two tests, that gap lay 0.3 and 0.4 eV above the measured edge of absorption.", "Coordinates of k are in the reciprocal axes of the conventional cell.", "The remaining notes are on the crystal's structure and ground state.", "In a crystal of molecules, the gap in r²SCAN+rVV10 was typically 35 to 45% narrower than by G₀W₀ in our tests."], "structure": {"cell": {"a": 23.54, "b": 4.886, "c": 11.973, "beta": 117.96}, "sites": [["C", "8f", 0.0544, 0.2185, 0.4529], ["C", "8f", 0.0612, 0.0988, 0.3545], ["C", "8f", 0.1013, 0.3956, 0.5349], ["C", "8f", 0.1142, 0.1542, 0.3359], ["C", "8f", 0.1536, 0.4523, 0.515], ["C", "8f", 0.1611, 0.3341, 0.4171], ["H", "8f", 0.0126, 0.1784, 0.4658], ["H", "8f", 0.0966, 0.4877, 0.6123], ["H", "8f", 0.119, 0.0558, 0.2597], ["H", "8f", 0.2027, 0.3797, 0.4045], ["O", "8f", 0.0257, 0.2699, 0.6792], ["S", "4e", 0, 0.8774, 0.25], ["Br", "8f", 0.2159, 0.2983, 0.1279]], "relaxed_in": "r²SCAN+rVV10", "starting_structure": "a measured one from the Crystallography Open Database"}, "values": {"refractive_index_at_long_wavelengths": 1.83, "electronic_permittivity": 3.34, "refractive_index_at_589_nm": 1.88, "refractive_index_at_589_nm_by_polarisation": {"along b": 1.8, "at 6° from c": 1.88, "nearly perpendicular to the bc plane": 1.95}, "birefringence_at_long_wavelengths": 0.127, "birefringence_at_589_nm": 0.151, "abbe_number": 21, "onset_of_direct_absorption_at_1_per_μm_eV": 4.36, "onset_above_band_gap_eV": 0.04, "onset_of_direct_absorption_at_10_per_μm_eV": 4.39, "direct_absorption_at_589_nm_per_μm": 0, "efficiency_of_an_ideal_solar_cell_0.5_μm_thick_by_direct_absorption_percent": 0.0}, "ground_state": {"method": "r²SCAN+rVV10", "program": "dft", "energy_above_hull_meV_per_atom": 268, "magnetic_order": "none"}, "notes_on_the_results": {"notes": ["Every transition is moved up by 0.74 eV, which makes the least direct gap 4.36 eV, as in HSE06. The band gap in HSE06 is 4.32 eV, and without phonons nothing is absorbed between the two.", "The transition across r²SCAN+rVV10's least direct gap, at a point near k = (1, 0.42, 0), is allowed: its Kane energy 2|p|²/m is 1.30 eV, as a mean over polarisations. That is summed over the 2 transitions within about 0.03 eV of the lowest.", "Some polarisation reaches 1 per μm at 4.36 eV, and at 5.02 eV all of them do, a spread of 0.66 eV. The first polarisation lies at 53° from a and the last at 17° from c, 82° apart.", "Up to 11 eV, the mean ε₂, smoothed by 0.1 eV, has peaks of 3.1 at 4.7 eV, 4.0 at 5.8 eV, 1.7 at 7.5 eV and 4.1 at 9.5 eV.", "The remaining notes are on the crystal's structure and ground state.", "Its volume ends 7% smaller than in the measured structure from which it began. The calculation leaves out thermal and zero-point expansion."]}, "run_times": {"this_property": ["HSE06 single point with band energies (50 atoms, 15 k-points, bands at 8 k-points): 35 s on 16 vCPUs (AMD EPYC).", "r²SCAN+rVV10 single point with independent-particle optics (50 atoms, 36 k-points, 224 bands, k·p interpolation between the k-points): 31 s on 16 vCPUs (AMD EPYC).", "r²SCAN+rVV10 single point with independent-particle optics (50 atoms, 36 k-points, 1 k-point for the optics, 81 empty bands): 18 s on 16 vCPUs (AMD EPYC).", "Together these used 22 vCPU-minutes."]}}